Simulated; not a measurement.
{"formula": "Ba2ZnBi2", "space_group": "Ibam", "property": "electric field gradients and quadrupole couplings", "method": {"name": "r²SCAN+rVV10", "program": "dft", "known_error": "In our tests on 74 crystals, 83 quadrupole couplings of various elements lay typically 10% from the measured ones, and within 25% four times in five, though small ones can be far off."}, "notes": ["The gradients are for atoms at rest. Vzz is the tensor's principal value of largest size. A coupling is the size of eQVzz/h, for the isotope's tabulated quadrupole moment Q (Stone, IAEA, INDC(NDS)-0833, 2021, and for Bi arXiv:2503.19488). The gradients are calculated with harder PAW data than usual, which can change the gradients at elements other than Bi by about a tenth.", "Spin–orbit coupling is left out, which can move the gradients at and beside Bi. In our tests it moved some heavy elements' by next to nothing, and Bi's in Bi₂Se₃ by over half.", "The remaining notes are on the crystal's structure and ground state.", "Without spin–orbit coupling, the gap in r²SCAN+rVV10 of a compound of Pb, Bi or Po can be far wider than the real one, as it is in PbTe and Bi₂Te₃.", "With spin–orbit coupling a gap in r²SCAN+rVV10 is usually too narrow, so it needn't be nearer the real one than the gap without."], "caution": "Some of these results are doubtful; see the notes after them.", "structure": {"cell": {"a": 7.298, "b": 14.372, "c": 7.096}, "sites": [["Ba", "8j", 0.2071, 0.3647, 0], ["Zn", "4a", 0, 0, 0.25], ["Bi", "8j", 0.2088, 0.1129, 0]], "relaxed_in": "r²SCAN+rVV10", "starting_structure": "a measured one from the Crystallography Open Database"}, "values": {"sites": {"Ba": {"Vzz_1e21_V_per_m2": 3.11, "asymmetry": 0.96, "isotope": "137Ba", "quadrupole_coupling_size_MHz": 17.7, "highest_NQR_line_MHz": 10.1}, "Zn": {"Vzz_1e21_V_per_m2": 0.65, "asymmetry": 0.24, "isotope": "67Zn", "quadrupole_coupling_size_MHz": 1.93, "highest_NQR_line_MHz": 0.572}, "Bi": {"Vzz_1e21_V_per_m2": -35.7, "asymmetry": 0.19, "Vzz_axis": "at 89° to its shortest bond (to Zn)", "isotope": "209Bi", "quadrupole_coupling_size_MHz": 364, "highest_NQR_line_MHz": 60.5}}}, "ground_state": {"method": "r²SCAN+rVV10", "program": "dft", "energy_above_hull_meV_per_atom": 0, "magnetic_order": "none"}, "notes_on_the_results": {"notes": ["By Löwdin's projections, Bi's p orbital along the axis of Vzz holds 1.43 electrons, and the two across it 1.32 each on average. These counts move charge from anions to cations, so they compare only between sites with like neighbours, and to about 0.03 electron. So small an imbalance says little about the gradient.", "Where the asymmetry is near 1, Vzz's sign and axis say little."]}, "run_times": {"this_property": ["r²SCAN+rVV10 single point with electric field gradients (10 atoms, 120 k-points, 800 eV cutoff): 67 s on 4 vCPUs (AMD EPYC).", "r²SCAN+rVV10 single point (10 atoms, 120 k-points): 21 s on 4 vCPUs (AMD EPYC).", "Together these used 5.9 vCPU-minutes."]}}